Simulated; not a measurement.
{"material": "amorphous In₆₂Si₂₃Ga₁₅ oxide", "family": "amorphous oxide semiconductors", "design": {"base": "In", "second": "Ga", "second_percent": 15, "third": "Si", "third_percent": 23, "fourth": null, "fourth_percent": 0}, "nominal_atomic_percent": {"Ga": 5.74, "In": 23.71, "O": 61.76, "Si": 8.8}, "method": "One cell of this glass, which learned potentials quenched from the melt and DFT then relaxed. One cell's values scatter about the glass's. Springs kept the hot anions from pairing. So fast a quench leaves more disorder than a real glass has, and the composition may really crystallise or unmix. VASP then calculated the cells in r²SCAN+rVV10 at one k-point, without spin. A cell counts as relaxed if no force is over 0.15 eV/Å. A learned potential proposes how the ions follow a strain or a field, and directions in which it slides are pinned. That can leave one cell's modulus a fifth too high. The moduli are Voigt's averages, an upper bound. Neighbours are counted within 1.32 times the cation's usual distance to its three nearest anions, and their means are over the cations. The mean bond length averages each kind of bond's median. The formation energy is from the elements' crystals and molecules, whose runs had their own cutoff and k-meshes, with no correction. The electrons' responses are plain r²SCAN's. The spectrum is of independent electrons on a finer mesh, with the empty bands raised by HSE06's shift. Tauc's line is fitted where α is 30,000 to 200,000 per cm, and no gap is given where it ends well below the cells' lowest transitions. The index is at 633 nm, from ε∞ in a finite field, with that spectrum's dispersion.", "check_against_measurements": {"summary": "Against measurements on dense films and bulk glasses of oxides and oxynitrides, this method's mean error, and its root-mean-square error in a change, were: density 1% low and 5% (45 cases); Young's modulus 18% low and 21% (29 cases); index 1% high and 3% (34 cases); dielectric constant κ 3% low and 37% (76 cases); Tauc gap 13% low and 23% (31 cases, and 1 with no value). Over amorphous materials of all sorts, they were 1% high and 2% for 50 bond lengths, and 1% high and 13% for 53 coordination numbers. No formation energy or thermal conductivity was compared.", "properties": {"density": {"bar": "met", "least_change_taken_as_resolved": "12%"}, "Young's modulus": {"bar": "missed, with an error in a change of 21% (23% among films), against a bar of 11% and 64% for predicting no change", "least_change_taken_as_resolved": "26%"}, "refractive index": {"bar": "missed, with an error in a change of 4.1% among films, against a bar of 3.5% and 19% for predicting no change", "least_change_taken_as_resolved": "7%"}, "dielectric constant κ": {"bar": "missed, with an error in a change of 37% (45% among films), against a bar of 15% and 90% for predicting no change", "least_change_taken_as_resolved": "57%"}, "mean bond length": {"bar": "missed, with an error in a change of 2.7% among films, against a bar of 2% and 22% for predicting no change", "least_change_taken_as_resolved": "4%"}, "mean coordination number": {"bar": "missed, with an error in a change of 13% (15% among films), against a bar of 10% and 69% for predicting no change", "least_change_taken_as_resolved": "17%"}}}, "atoms_in_the_cell": {"Ga": 6, "In": 24, "O": 63, "Si": 9}, "density_g_per_cm3": 5.635, "youngs_modulus_gpa": 105.238, "mean_coordination": 5.231, "mean_bond_length_angstrom": 2.032, "formation_energy_ev_per_atom": -2.111, "bulk_modulus_gpa": 97.638, "shear_modulus_gpa": 39.852, "failures": [], "structure_from_the_learned_potential": {"cubic_cell_side_angstrom": 10.964, "positions_angstrom": {"Ga": [[5.941, 0.216, 2.58], [6.961, 4.917, 5.647], [7.262, 6.208, 2.672], [10.677, 6.44, 1.82], [9.236, 3.539, 3.366], [6.632, 7.925, 5.105]], "In": [[0.297, 10.288, 6.71], [5.16, 6.943, 7.686], [2.341, 9.006, 9.455], [1.015, 8.325, 3.714], [10.305, 4.847, 9.561], [8.308, 9.198, 2.28], [5.894, 2.004, 7.139], [3.454, 9.576, 5.318], [5.376, 1.111, 10.509], [5.896, 3.451, 2.519], [3.21, 9.918, 1.657], [9.206, 2.547, 6.579], [0.031, 10.141, 0.971], [5.884, 8.784, 10.744], [8.191, 6.835, 10.401], [3.019, 1.094, 7.553], [3.239, 1.58, 4.197], [1.919, 6.718, 7.131], [10.882, 0.759, 3.734], [0.35, 1.389, 9.427], [9.628, 6.223, 4.842], [8.609, 10.395, 8.85], [9.044, 1.868, 0.775], [3.832, 4.307, 5.508]], "O": [[10.546, 3.001, 1.955], [10.159, 2.883, 10.223], [9.875, 0.11, 10.4], [5.247, 1.637, 1.612], [5.71, 4.018, 9.794], [10.45, 3.859, 7.542], [3.642, 5.846, 2.558], [1.498, 6.417, 1.199], [9.104, 5.375, 2.8], [10.715, 6.857, 6.472], [7.289, 9.689, 6.152], [7.297, 2.086, 10.492], [7.473, 7.465, 1.361], [1.628, 2.524, 8.169], [8.701, 4.409, 5.381], [7.264, 10.558, 3.76], [4.177, 3.345, 3.675], [7.945, 8.907, 10.165], [6.552, 4.961, 3.847], [7.561, 1.356, 5.745], [1.323, 5.16, 8.583], [4.648, 10.803, 6.754], [7.593, 2.98, 8.049], [6.109, 5.111, 1.227], [10.017, 0.83, 7.667], [1.623, 10.732, 8.459], [5.894, 6.63, 9.962], [4.555, 1.784, 8.789], [10.06, 2.414, 4.617], [5.673, 7.395, 3.521], [3.936, 2.217, 6.06], [3.737, 5.364, 0.004], [9.549, 0.185, 2.126], [6.69, 10.209, 1.237], [8.167, 4.683, 10.05], [1.985, 0.329, 5.578], [6.88, 6.603, 6.407], [2.117, 3.849, 1.35], [5.69, 4.033, 6.521], [8.172, 7.645, 4.078], [9.617, 10.55, 5.06], [3.164, 8.286, 3.546], [3.345, 7.649, 8.412], [1.268, 10.219, 2.899], [1.778, 4.324, 6.115], [10.279, 8.379, 2.068], [1.579, 1.934, 3.07], [9.261, 6.596, 8.593], [4.273, 10.279, 10.709], [0.696, 7.923, 8.581], [3.767, 6.218, 6.244], [7.876, 2.661, 2.444], [0.354, 6.429, 3.655], [6.73, 0.122, 8.174], [4.413, 8.131, 1.327], [9.643, 9.085, 7.521], [1.226, 1.365, 0.541], [10.03, 6.189, 0.161], [5.171, 8.613, 6.039], [1.74, 9.261, 0.378], [1.564, 8.676, 5.796], [5.834, 8.786, 8.458], [4.247, 10.793, 3.409]], "Si": [[5.34, 5.291, 10.758], [4.26, 7.339, 2.748], [7.263, 3.469, 9.56], [8.001, 10.853, 5.205], [1.111, 3.929, 7.519], [1.147, 2.586, 1.63], [2.69, 5.377, 1.269], [5.934, 9.864, 7.247], [10.245, 7.612, 7.855]]}}, "structure_relaxed_by_dft": {"cubic_cell_side_angstrom": 10.933, "positions_angstrom": {"Ga": [[5.933, 0.242, 2.563], [6.941, 4.906, 5.645], [7.251, 6.219, 2.677], [10.65, 6.406, 1.827], [9.205, 3.524, 3.373], [6.629, 7.926, 5.103]], "In": [[0.286, 10.232, 6.708], [5.148, 6.913, 7.666], [2.355, 8.961, 9.434], [1.014, 8.284, 3.707], [10.282, 4.825, 9.54], [8.289, 9.188, 2.262], [5.86, 2.014, 7.118], [3.444, 9.547, 5.28], [5.352, 1.106, 10.465], [5.878, 3.461, 2.5], [3.203, 9.896, 1.642], [9.183, 2.533, 6.561], [0.038, 10.101, 0.976], [5.873, 8.763, 10.712], [8.167, 6.806, 10.373], [2.989, 1.092, 7.516], [3.24, 1.575, 4.18], [1.91, 6.696, 7.078], [10.897, 0.735, 3.76], [0.347, 1.371, 9.402], [9.606, 6.205, 4.834], [8.566, 10.38, 8.83], [9.016, 1.848, 0.784], [3.82, 4.323, 5.461]], "O": [[10.513, 3.002, 1.95], [10.133, 2.864, 10.202], [9.848, 0.094, 10.378], [5.206, 1.656, 1.591], [5.696, 3.972, 9.779], [10.408, 3.864, 7.514], [3.658, 5.816, 2.558], [1.51, 6.41, 1.211], [9.074, 5.363, 2.783], [10.687, 6.843, 6.453], [7.261, 9.664, 6.146], [7.291, 2.04, 10.447], [7.439, 7.472, 1.347], [1.606, 2.515, 8.13], [8.68, 4.379, 5.349], [7.238, 10.513, 3.748], [4.172, 3.337, 3.652], [7.928, 8.878, 10.125], [6.515, 4.96, 3.843], [7.525, 1.355, 5.721], [1.324, 5.154, 8.563], [4.615, 10.787, 6.717], [7.576, 2.975, 8.015], [6.116, 5.112, 1.217], [9.976, 0.821, 7.652], [1.616, 10.688, 8.436], [5.89, 6.595, 9.907], [4.511, 1.788, 8.761], [10.049, 2.389, 4.615], [5.67, 7.404, 3.516], [3.91, 2.233, 6.038], [3.74, 5.34, 0.007], [9.532, 0.177, 2.145], [6.682, 10.227, 1.199], [8.147, 4.65, 10.05], [1.917, 0.343, 5.538], [6.886, 6.598, 6.406], [2.119, 3.832, 1.331], [5.649, 4.055, 6.537], [8.168, 7.633, 4.065], [9.592, 10.503, 5.056], [3.154, 8.258, 3.523], [3.326, 7.578, 8.4], [1.286, 10.179, 2.884], [1.771, 4.347, 6.089], [10.255, 8.343, 2.087], [1.583, 1.938, 3.066], [9.225, 6.553, 8.562], [4.246, 10.25, 10.666], [0.685, 7.919, 8.561], [3.762, 6.232, 6.177], [7.837, 2.631, 2.454], [0.378, 6.373, 3.667], [6.686, 0.139, 8.154], [4.415, 8.106, 1.308], [9.586, 9.055, 7.499], [1.225, 1.344, 0.546], [10.011, 6.174, 0.159], [5.148, 8.595, 6.036], [1.735, 9.21, 0.377], [1.573, 8.646, 5.786], [5.781, 8.776, 8.452], [4.246, 10.76, 3.403]], "Si": [[5.338, 5.266, 10.717], [4.26, 7.32, 2.735], [7.254, 3.437, 9.538], [7.979, 10.818, 5.19], [1.103, 3.931, 7.492], [1.142, 2.579, 1.625], [2.694, 5.358, 1.271], [5.895, 9.844, 7.231], [10.203, 7.588, 7.842]]}}, "run_times": ["melt and quench on the learned potential PET-MAD-S 1.6 (with VASP's single points, to correct its pressure), 6 runs (102 atoms): 3,356 to 8,648 s each on 16 vCPUs (AMD EPYC).", "r²SCAN+rVV10 relaxation in VASP, 6 runs (102 atoms): 1,155 to 9,254 s each on 16 vCPUs (AMD EPYC, Intel Xeon).", "r²SCAN response to a field in VASP, 4 runs (102 atoms): 1,081 to 2,998 s each on 16 vCPUs (AMD EPYC, Intel Xeon).", "r²SCAN+rVV10 force constants in VASP, 4 runs (102 atoms): 1,872 to 2,491 s each on 16 vCPUs (AMD EPYC).", "r²SCAN+rVV10 elastic constants in VASP, 6 runs (102 atoms): 2,265 to 4,379 s each on 16 vCPUs (AMD EPYC).", "HSE06 levels in VASP, 4 runs (102 atoms): 296 to 524 s each on 16 vCPUs (AMD EPYC).", "r²SCAN optical spectrum in VASP, 4 runs (102 atoms): 1,229 to 3,381 s each on 16 vCPUs (AMD EPYC)."]}